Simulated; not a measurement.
{"formula": "Sr6Ag5In", "space_group": "Immm", "property": "orbital make-up of the electronic states", "method": {"name": "r²SCAN, with Löwdin's projections of the states", "program": "our DFT code", "known_error": "In our tests on 61 crystals, our DFT code and VASP agreed within 0.05 eV on a centre and 1 point on a share nine times in ten, but another choice of orbitals often changes a share by 10 to 60% of itself, and typically moves a centre by 0.1 eV, or by 0.3 for an early metal's d and 0.7 for a metal's p."}, "notes": ["Our DFT code projects the states on free atoms' orbitals, made orthogonal by Löwdin's method, and our own script averages over energy, so counts and shares are approximate.", "A shell's centre is the mean energy of the middle 80% of its filled states, over all its element's atoms, and its marks are the means around their 10% and 90% points. Its count includes its share of the bonds, so a formally empty shell has one too.", "Energies are from the Fermi level, and states are counted down to −12 eV, or −17 for In 5s and In 5p. A shell may have gaps between its marks, so its centre is a mean and needn't be a level. Weight in a distant band can pull a mark far out, and the centre too.", "Densities of states are of both spins, and are converged to about 5%, except beside narrow peaks and in dips. Those at the Fermi level are averaged over about 0.1 eV, so beside a steep edge they take in its tail.", "The rest of the states lies in shells that aren't named, such as most elements' outer s, or in no orbital, as between the atoms. Most metals' empty p shells aren't projected on, so their neighbours' counts and shares take in part of that weight.", "The empty d shell of Sr is projected on for the shares, and not for the counts.", "The d shell of Sr is wide enough to take in part of the neighbours' states, so its weight at the Fermi level can be too high.", "These states are calculated without spin–orbit coupling, which would split In 5p."], "values": {"filled_shells": {"Ag 4d": {"electrons_per_atom": 9.9, "centre_eV": -4.83, "lower_mark_eV": -5.0, "upper_mark_eV": -4.6}, "In 5s": {"electrons_per_atom": 1.7, "centre_eV": -5.15, "lower_mark_eV": -5.9, "upper_mark_eV": -2.8}, "In 5p": {"electrons_per_atom": 3.3, "centre_eV": -1.02, "lower_mark_eV": -3.0, "upper_mark_eV": -0.2}}, "states_at_the_fermi_level_per_eV_per_atom": 0.74, "mean_states_per_eV_per_atom_in_ranges_from_the_fermi_level": {"−1.5 to 0 eV": 0.43, "−0.3 to 0 eV": 0.67, "0 to 0.3 eV": 0.67, "0 to 1.5 eV": 0.6}, "shares_at_the_fermi_level_percent": {"Sr 4d": 57, "In 5p": 12, "Ag 4d": 2, "the rest": 29}, "states_at_the_fermi_level_per_eV_per_atom_of_its_element": {"Sr 4d": 0.83, "Ag 4d": 0.036, "In 5s": 0.031, "In 5p": 1.02}}, "structure": {"cell": {"a": 5.543, "b": 7.872, "c": 16.684}, "sites": [["Sr", "4g", 0, 0.2459, 0], ["Sr", "8l", 0, 0.2511, 0.3318], ["Ag", "2b", 0, 0.5, 0.5], ["Ag", "4i", 0, 0, 0.1663], ["Ag", "4j", 0.5, 0, 0.3384], ["In", "2c", 0.5, 0.5, 0]], "relaxed_in": "r²SCAN", "starting_structure": "a calculated one from the Alexandria database"}, "ground_state": {"method": "r²SCAN", "program": "our DFT code", "energy_above_hull_meV_per_atom": 58, "magnetic_order": "none"}, "notes_on_the_results": {"notes": ["Within 1.5 eV of the Fermi level the density of states, per eV and atom and averaged over about 0.1 eV, is highest (0.75) at −0.05 eV. Within 1.5 eV of the Fermi level it is lowest (0.20) at the lower end of that range."]}, "run_times": {"this_property": ["Our DFT code, r²SCAN single point with density of states, 2 runs (12 atoms, 7×7×7 k-mesh, 13×13×13 k-mesh for the density of states): 51 to 63 s each on 16 vCPUs (AMD EPYC).", "Of these, the runs added for the analysis of the shells (methods run: r²SCAN) used 17 vCPU-minutes.", "Of these, the runs added for the analysis of the Fermi level (methods run: r²SCAN) used 14 vCPU-minutes.", "A calculation may also rest on runs that weren't added for it."]}}